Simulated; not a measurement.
{"material": "amorphous B₄₁Al₄₀Si₁₉ oxide", "nominal_atomic_percent": {"Al": 15.41, "B": 15.8, "O": 61.46, "Si": 7.32}, "how_its_cells_were_made": "The learned potential PET-MAD-S 1.6 cooled 6 melts of about 100 atoms (starting temperature 3300 to 4000 K) at 91 to 110 K/ps, with its pressure corrected to DFT's, to 45% of their starting temperature, and then to 300 K in a few ps. VASP, in r²SCAN+rVV10 without spin, then relaxed each glass's atoms and volume at 0 K. Springs kept the hot anions from pairing. So fast a quench leaves more disorder than a real glass has, and the composition may really crystallise or unmix.", "cells": 6, "density": {"method": "The volume that VASP's r²SCAN+rVV10 gave after the learned potential's quench.", "known_error": "It was 4% from the measured density (root mean square) in 45 oxide glasses and dense films.", "g_per_cm3": 2.47}, "thermal_conductivity": {"method": "Calculated by the harmonic theory of Allen and Feldman, in r²SCAN+rVV10 without spin, by our plane-wave PAW DFT code. That relaxed each cell's atoms again at its volume, to 0.003 eV/Å, and found its force constants by perturbation theory, at 500 eV and Γ. They were interpolated to 4×4×4 wavevectors, with the long-ranged forces of the Born charges. A mode's diffusivity sums its couplings to the others by the heat flux, and we gave that sum's delta function a Gaussian's standard deviation of 1.7 meV, which is four spacings of the lower half of the modes. The modes have Bose–Einstein statistics, and the structure is frozen at every temperature. Anharmonicity, the long free paths of sound waves, any electrons' heat and a film's interfaces are left out.", "known_error": "It usually reads low, and it failed its check on films. For about 55 bulk oxide glasses at room temperature, it gave a median 0.8 of the measured value, and 0.65 to 1.1 for eight in ten. About a quarter of those were measured as diffusivities, which we multiplied by our own heat capacities. For 19 oxide and nitride films the median was 0.8 too, but that range was 0.5 to 1.6, and it predicted the changes between one laboratory's films no better than assuming none. In–Zn and In–Ga–Zn oxides read 0.45 to 0.75, and no oxide of Hf or Zr could be checked. Other temperatures are nearly unchecked, and the cold values can be much lower still, as Si₃N₄'s was at 100 K.", "numerical_tests": "In tests on three to fourteen oxide cells each, other k-points, a higher cutoff or HSE06 moved the value at 300 K by under 2%. Twice the atoms moved Al₂O₃'s by 2%, and SiO₂'s by −1 ± 8%. VASP's force constants, with our own sum, agreed within 3% in two cells.", "at_300_k_w_per_m_k": 0.878, "its_standard_error_over_the_cells": 0.03, "by_cell_at_300_k_w_per_m_k": {"1": 0.748, "2": 0.888, "3": 0.955, "4": 0.907, "5": 0.888, "6": 0.882}, "thermal_diffusivity_at_300_k_mm2_per_s": 0.437, "by_temperature_w_per_m_k": {"100 K": 0.405, "150 K": 0.582, "200 K": 0.711, "250 K": 0.806, "300 K": 0.878, "400 K": 0.976, "500 K": 1.04, "600 K": 1.08}}, "minimum_thermal_conductivity": {"method": "Cahill and Pohl's formula, for comparison, with the speeds of sound from Voigt's averages of VASP's r²SCAN+rVV10 elastic constants. For those a learned potential proposed how the ions follow a strain.", "known_error": "For about 75 oxides and nitrides, the value at 300 K was a median 1.0 times the measured one, and 0.7 to 1.6 for eight in ten. Such cells' Young's moduli average about a fifth under the measured ones, so the speeds are probably a tenth low.", "longitudinal_and_transverse_speeds_km_per_s": [6.41, 3.66], "at_300_k_w_per_m_k": 1.2, "at_high_temperature_w_per_m_k": 1.5}, "thermodynamics": {"method": "Our harmonic sums over the same r²SCAN+rVV10 modes of our DFT code, at constant volume.", "known_error": "They weren't checked against measurements. They leave out anharmonicity, expansion, the glass transition and the configurational entropy.", "heat_capacity_j_per_g_k": {"100 K": 0.277, "150 K": 0.441, "200 K": 0.585, "250 K": 0.708, "300 K": 0.811, "400 K": 0.969, "500 K": 1.08, "600 K": 1.15}, "vibrational_entropy_at_300_k_j_per_k_and_mole_of_atoms": 13.3, "zero_point_energy_mev_per_atom": 109.0}, "vibrations": {"method": "Our sums over the same harmonic r²SCAN+rVV10 modes and Allen–Feldman diffusivities of our DFT code, with the cells pooled. A participation ratio is 1 where all atoms share a mode's energy equally.", "known_error": "They weren't checked against measurements. In four cells of various glasses, VASP's wavenumbers agreed within about 5 cm⁻¹ (root mean square). So small a cell describes the lowest band poorly, and overstates a localised mode's participation ratio.", "columns": ["per cent of the modes", "their mean diffusivity in mm²/s", "per cent of the conductivity at 300 K", "their mean participation ratio at Γ", "per cent of the infrared intensity at Γ, by the Born charges of every cell"], "by_wavenumber_per_cm": {"0 to 100": [4.9, 0.788, 15.0, 0.36, 0.2], "100 to 200": [11.6, 0.592, 25.9, 0.42, 0.8], "200 to 300": [11.9, 0.504, 21.1, 0.43, 2.1], "300 to 400": [11.1, 0.424, 14.9, 0.42, 3.9], "400 to 500": [9.1, 0.356, 8.9, 0.4, 4.9], "500 to 600": [8.1, 0.279, 5.2, 0.35, 6.6], "600 to 700": [9.6, 0.235, 4.2, 0.29, 8.3], "700 to 800": [7.7, 0.219, 2.5, 0.28, 9.8], "800 to 900": [5.3, 0.168, 1.0, 0.19, 7.2], "900 to 1000": [3.6, 0.095, 0.3, 0.12, 5.3], "1000 to 1100": [4.5, 0.101, 0.3, 0.12, 7.7], "1100 to 1200": [3.1, 0.143, 0.2, 0.1, 9.1], "1200 to 1300": [2.9, 0.159, 0.2, 0.09, 9.7], "1300 to 1400": [2.2, 0.168, 0.1, 0.09, 7.6], "1400 to 1500": [2.8, 0.181, 0.1, 0.07, 11.2], "1500 to 1600": [1.5, 0.164, 0.0, 0.05, 5.3], "1600 to 1700": [0.1, 0.192, 0.0, 0.02, 0.3]}}, "dielectric_response": {"method": "Perturbation theory in r²SCAN+rVV10 by our DFT code, on a shifted 2×2×2 mesh, with the ions' part from the harmonic modes at Γ. One soft mode can dominate that part in a cell, so these are medians over every cell.", "known_error": "These weren't themselves checked against measurements. In 356 oxide cells both constants were a median 2% above those of a method in VASP, whose static constant erred by about 25% against measured oxides. That one was 1.6 to 1.8 times too high for five of nine films with much La or Zr, and only 0.4 to 0.6 of the four highest measured constants, those of Nb₂O₅, SrTa₂O₆, LaLuO₃ and a bismuth borate.", "electronic_dielectric_constant": 2.45, "static_dielectric_constant": 5.56, "mean_born_charges_e": {"Al": 2.79, "B": 2.24, "O": -1.66, "Si": 3.19}}, "run_times": ["r²SCAN+rVV10 relaxation, perturbation theory with a field and Allen–Feldman sums in our DFT code, 6 runs (99 to 101 atoms): 318 to 517 s each on 16 vCPUs (AMD EPYC, Intel Xeon)."]}